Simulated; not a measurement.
{"molecule": "Ni(MeCp)", "what": "How (methylcyclopentadienyl)nickel ionises, takes up an electron and breaks into ions, in the gas", "formula": "C6H7Ni", "ligands": {"MeCp": "methylcyclopentadienyl"}, "about": "Each species is calculated as one molecule in vacuum, in its lowest form found. Molecules are chosen to fill series, and some have never been made.", "series": ["The ions of M(MeCp), in the gas", "The ions of NiX, in the gas", "Ions by the loss of MeCp from M(MeCp), in the gas", "Ions by the loss of X from NiX, in the gas"], "method": {"program": "PySCF 2.15.1, with density fitting. Our own code converges most of its orbitals, by direct minimisation, moves the atoms, and does some of its sums in a faster order.", "structures": "Relaxed in ωB97X-D3(BJ) and def2-TZVP (def2-SVP on C and H past 12 atoms), with core potentials beyond Kr, and with diffuse s and p functions for an anion. Differences of its forces gave the harmonic vibrations. Hirshfeld's charges and spins rest on spherical, spin-restricted Hartree–Fock atoms in their ground configurations, with fractional fillings.", "search": "A neutral's shapes, conformers and spins were searched with the learned potential OrbMol-v2, and then with DFT. Each ion was relaxed in its likely spins, first in def2-SVP, from the neutral's structure, from forms that the potential proposed and, with up to 8 atoms, from stretched and bent ones. It's the lowest form that any start reached, even if its bonds changed. Other isomers weren't searched for, and may lie lower.", "energies": "Differences of single points on those structures, with all electrons and scalar relativity (X2C), in x2c-TZVPPall with diffuse s, p and d functions (on H, x2c-TZVPall with a diffuse s). Each electronic state is the lowest found in ωB97X-D3(BJ), and the other methods start from it. Open shells are unrestricted, and so is a singlet where that was found to lower it. The main method is ωB97M-V, whose VV10 term is added after convergence, and B2GP-PLYP is a double hybrid. Each species has the spin that is lowest in ωB97M-V, unless all three other functionals put another lower. PBE0, and r²SCAN more so, tend to spread a hole or an extra electron too widely, which makes such ions too stable. An anion counts only if it holds its electron, in ωB97M-V and at its own structure, since the energy of one that doesn't depends on the basis.", "CCSD(T)": "On BHandHLYP's determinant of the same state, in x2c-QZVPPall with diffuse s to f functions (on H, x2c-TZVPPall with diffuse s and p). The empty orbitals are cut to the natural ones with fillings over about 10⁻⁴, and MP2 adds the rest. The valence is correlated, with the outer core of groups 1 to 12 and the filled d shell of groups 13 and 14. It isn't extrapolated to a complete basis.", "shared_terms": "Every method's value includes the same spin–orbit shift, from two-component X2C with Boettger's screening, in a split-valence basis, with 30% exact and 70% non-collinear Slater exchange, whose spin part is scaled where a transition metal's spin would otherwise change. In tests that scaling itself lowered a state by up to 0.14 eV (2% of an ionisation energy), and which states had it isn't recorded. The shift can also miss much of a degenerate level's lowering, which matters most in small radicals of heavy metals. Adiabatic values and thresholds are for 0 K, with the same unscaled zero-point energies. Vertical ones have none. An affinity is positive where the anion lies below the neutral.", "neutrals_whose_search_was_refined_in_PBE0-D3(BJ)_in_dft": ["Ni(MeCp)", "MeCp"]}, "checks_against_measurements": ["On 24 measured vertical ionisation energies of transition metals' compounds (d⁰ and d¹⁰ halides and oxides, metallocenes and two carbonyls), ωB97M-V is off by a mean of 0.22 eV (2.3%), which passes the limit of 5% that was set beforehand, as do its trends. Its mean signed error is -0.7%, and its largest is 0.64 eV. Its differences between related molecules are 32% off, and 27 of the 30 that are clearly not zero have the right sign. The other methods' mean errors are PBE0-D3(BJ) 3.5% on 24, r²SCAN-D4 4.2% on 24, B2GP-PLYP-D3(BJ) 4.2% on 24, CCSD(T) 1.6% on 16.", "On 23 measured adiabatic ionisation energies of transition metals' compounds (small oxides, carbonyls, Cp compounds and three monofluorides), ωB97M-V is off by a mean of 0.22 eV (2.9%), which passes the limit of 5% that was set beforehand, as do its trends. Its mean signed error is -1.8%, and its largest is 0.68 eV. Its differences between related molecules are 16% off, and 37 of the 38 that are clearly not zero have the right sign. The other methods' mean errors are PBE0-D3(BJ) 2.4% on 23, r²SCAN-D4 2.7% on 23, B2GP-PLYP-D3(BJ) 7.1% on 23, CCSD(T) 1.7% on 14.", "On 36 measured adiabatic electron affinities of transition metals' compounds (mostly oxides and carbonyls, with only two halides), ωB97M-V is off by a mean of 0.20 eV (9.8%), which passes the limit of 12% that was set beforehand, as do its trends. It had no case like this one, so this counts as unchecked.", "On 14 measured vertical detachment energies (two thirds of them of metal halides' closed-shell anions), ωB97M-V is off by a mean of 0.13 eV (2.7%), but that is too few to judge. It gave no value for 1 more. Its mean signed error is -2.0%, and its largest is 0.22 eV. Its differences between related molecules are 17% off, and 5 of the 5 that are clearly not zero have the right sign. The other methods' mean errors are PBE0-D3(BJ) 11.1% on 14, r²SCAN-D4 15.0% on 14, B2GP-PLYP-D3(BJ) 5.4% on 14, CCSD(T) 1.2% on 14.", "On 16 measured thresholds of dissociative ionisation (of halomethanes, three hydrides and three carbonyls), ωB97M-V is off by a mean of 0.25 eV (2.1%), which passes the limit of 3% that was set beforehand, as do its trends. It had no case like this one, so this counts as unchecked.", "Vertical affinities and the other thresholds have no check of their own."], "check_of_the_search": "120 of these molecules, of up to 25 atoms, were drawn at random and calculated again from other starts, with twice the search. Of 63 main-group ones, 59 kept their ionisation energies and adiabatic affinity within 0.05 eV (about 0.5% of an ionisation energy), and in 1 a value changed by over 0.2 eV or only one search found the ion. Of 57 with a transition metal, 54 kept their ionisation energies and adiabatic affinity within 0.05 eV (about 0.5% of an ionisation energy), and in none a value changed by over 0.2 eV or only one search found the ion.", "check_in_a_second_code": "Psi4 1.11 repeated ωB97M-V's single points for 56 small molecules drawn at random, from its own first guess and with no search for the electronic state. Of 99 adiabatic ionisation energies and affinities, 88 agree within 0.02 eV (about 0.2% of an ionisation energy, or 1% of an affinity), and 9 differ by over 0.1 eV. In 8 of those Psi4's total energies are the higher, as they would be if it stopped in a higher state. The median difference is 0.3 meV. ", "doubts": ["Some of these results are doubtful; see the notes after them."], "ionisation": {"vertical_ionisation_energy": {"eV": {"ωB97M-V": 6.68, "PBE0-D3(BJ)": 6.51, "r²SCAN-D4": 6.35, "B2GP-PLYP-D3(BJ)": 7.16, "CCSD(T)": 6.7}, "agreement": "They agree on its sign, and span 0.81 eV (12% of ωB97M-V's).", "of_which_eV": {"spin–orbit": 0.03}}, "adiabatic_ionisation_energy": {"eV": {"ωB97M-V": 6.71, "PBE0-D3(BJ)": 6.54, "r²SCAN-D4": 6.37, "B2GP-PLYP-D3(BJ)": 7.19, "CCSD(T)": 6.73}, "agreement": "They agree on its sign, and span 0.82 eV (12% of ωB97M-V's).", "of_which_eV": {"zero-point": 0.06, "spin–orbit": 0.03}}, "the_ion's_relaxation_from_the_neutral's_structure_in_ωB97M-V_eV": -0.04, "the_orbital_that_is_emptied_in_ωB97M-V": {"percent_on": {"Ni 3d": 68, "C 2p": 28}, "rms_radius_Å": 1.4, "without_that_electron_it_is_a": "triplet"}}, "attachment": {"vertical_electron_affinity": {"eV": {"ωB97M-V": 0.51, "PBE0-D3(BJ)": 0.68, "r²SCAN-D4": 0.9, "B2GP-PLYP-D3(BJ)": 0.65, "CCSD(T)": 0.73}, "agreement": "They agree on its sign, and span 0.39 eV (76% of ωB97M-V's).", "of_which_eV": {"spin–orbit": 0.0}}, "adiabatic_electron_affinity": {"eV": {"ωB97M-V": 0.61, "PBE0-D3(BJ)": 0.75, "r²SCAN-D4": 0.9, "B2GP-PLYP-D3(BJ)": 0.71, "CCSD(T)": 0.74}, "agreement": "They agree on its sign, and span 0.29 eV (48% of ωB97M-V's).", "of_which_eV": {"zero-point": 0.06, "spin–orbit": 0.01}}, "anion's_vertical_detachment_energy": {"eV": {"ωB97M-V": 0.73, "PBE0-D3(BJ)": 0.89, "r²SCAN-D4": 1.09, "B2GP-PLYP-D3(BJ)": 0.86, "CCSD(T)": 0.93}, "agreement": "They agree on its sign, and span 0.36 eV (49% of ωB97M-V's).", "of_which_eV": {"spin–orbit": -0.01}}, "the_ion's_relaxation_from_the_neutral's_structure_in_ωB97M-V_eV": -0.04, "the_extra_electron's_orbital_in_the_relaxed_anion_in_ωB97M-V": {"percent_on": {"Ni 4s": 74, "beyond the free atoms' filled and partly filled shells": 23}, "rms_radius_Å": 2.4, "without_that_electron_it_is_a": "doublet"}}, "breaking": {"a_threshold_is": "The least energy that an electron has to bring, for two parts at rest in their lowest forms. An ion can appear later than that, since no barrier or rate of breaking is calculated, and attachment happens only at the molecule's resonances, which aren't calculated either. A negative threshold means that the step gives out energy. To break a bond into neutrals or an ion pair, an electron usually has to excite the molecule first, which can take several eV more than the energy given. Only the breaks that are listed were calculated, and another, such as one within a ligand or the loss of H2 or HX, may need less.", "breaks": [{"parts": [{"species": "Ni", "name": "nickel atom", "spins": {"Ni": "triplet", "Ni⁺": "doublet", "Ni⁻": "doublet"}, "in_ωB97M-V_eV": {"adiabatic ionisation energy": 7.5, "adiabatic electron affinity": 1.06}}, {"species": "MeCp", "name": "methylcyclopentadienyl radical", "spins": {"MeCp": "doublet", "MeCp⁺": "triplet", "MeCp⁻": "singlet"}, "in_ωB97M-V_eV": {"adiabatic ionisation energy": 8.0, "adiabatic electron affinity": 1.6}}], "thresholds": [{"bond dissociation energy at 0 K": "Ni(MeCp) → Ni + MeCp", "eV": {"ωB97M-V": 2.79, "PBE0-D3(BJ)": 2.55, "r²SCAN-D4": 2.62, "B2GP-PLYP-D3(BJ)": 2.75, "CCSD(T)": 3.17}, "agreement": "They agree on its sign, and span 0.62 eV (22% of ωB97M-V's).", "of_which_eV": {"zero-point": -0.08, "spin–orbit": 0.01}}, {"dissociative ionisation": "e⁻ + Ni(MeCp) → Ni⁺ + MeCp + 2 e⁻", "eV": {"ωB97M-V": 10.29, "PBE0-D3(BJ)": 10.38, "r²SCAN-D4": 10.9, "B2GP-PLYP-D3(BJ)": 10.4, "CCSD(T)": 10.76}, "agreement": "They agree on its sign, and span 0.61 eV (6% of ωB97M-V's).", "of_which_eV": {"zero-point": -0.08, "spin–orbit": -0.01}, "dissociation_energy_of_Ni(MeCp)⁺_into_these_in_ωB97M-V_eV": 3.58}, {"dissociative ionisation": "e⁻ + Ni(MeCp) → Ni + MeCp⁺ + 2 e⁻", "eV": {"ωB97M-V": 10.79, "PBE0-D3(BJ)": 10.45, "r²SCAN-D4": 10.46, "B2GP-PLYP-D3(BJ)": 10.63, "CCSD(T)": 11.25}, "agreement": "They agree on its sign, and span 0.80 eV (7% of ωB97M-V's).", "of_which_eV": {"zero-point": -0.05, "spin–orbit": 0.01}, "dissociation_energy_of_Ni(MeCp)⁺_into_these_in_ωB97M-V_eV": 4.08}, {"dissociative attachment": "e⁻ + Ni(MeCp) → Ni⁻ + MeCp", "eV": {"ωB97M-V": 1.73, "PBE0-D3(BJ)": 1.54, "r²SCAN-D4": 1.64, "B2GP-PLYP-D3(BJ)": 1.76, "CCSD(T)": 1.99}, "agreement": "They agree on its sign, and span 0.45 eV (26% of ωB97M-V's).", "of_which_eV": {"zero-point": -0.08, "spin–orbit": 0.0}, "dissociation_energy_of_Ni(MeCp)⁻_into_these_in_ωB97M-V_eV": 2.34}, {"dissociative attachment": "e⁻ + Ni(MeCp) → Ni + MeCp⁻", "eV": {"ωB97M-V": 1.19, "PBE0-D3(BJ)": 1.0, "r²SCAN-D4": 1.12, "B2GP-PLYP-D3(BJ)": 1.1, "CCSD(T)": 1.52}, "agreement": "They agree on its sign, and span 0.52 eV (44% of ωB97M-V's).", "of_which_eV": {"zero-point": -0.09, "spin–orbit": 0.01}, "dissociation_energy_of_Ni(MeCp)⁻_into_these_in_ωB97M-V_eV": 1.8}, {"ion pair": "e⁻ + Ni(MeCp) → Ni⁺ + MeCp⁻ + e⁻", "eV": {"ωB97M-V": 8.69, "PBE0-D3(BJ)": 8.83, "r²SCAN-D4": 9.4, "B2GP-PLYP-D3(BJ)": 8.75, "CCSD(T)": 9.11}, "agreement": "They agree on its sign, and span 0.71 eV (8% of ωB97M-V's).", "of_which_eV": {"zero-point": -0.09, "spin–orbit": -0.01}}]}], "notes": ["In ωB97M-V the lowest dissociative ionisation here is e⁻ + Ni(MeCp) → Ni⁺ + MeCp + 2 e⁻, at 10.29 eV. Another is lower in r²SCAN-D4.", "In ωB97M-V the lowest dissociative attachment here is e⁻ + Ni(MeCp) → Ni + MeCp⁻, at 1.19 eV. It's the lowest in the other methods too."]}, "structures": [{"species": "Ni(MeCp)", "spin": "doublet", "⟨S²⟩_in_ωB97M-V": 0.75, "spins_relaxed": ["doublet", "quartet"], "in_ωB97X-D3(BJ)": {"parts": [{"part": "Ni", "count": 1, "Hirshfeld_charge_e": 0.22, "Hirshfeld_spin": 0.9}, {"part": "MeCp", "count": 1, "distances_Å": {"Ni–C": [2.139, 2.142, 2.143, 2.159, 2.16]}, "Hirshfeld_charge_e": -0.22, "Hirshfeld_spin": 0.1}], "zero_point_energy_eV": 3.009, "atoms_Å": "Ni 0.000 0.000 0.000; C -0.889 -0.446 -1.916; C 0.216 0.455 -2.079; C 0.162 1.806 -2.742; C 1.402 -0.215 -1.629; C 1.022 -1.499 -1.139; C -0.396 -1.642 -1.318; H -1.918 -0.250 -2.221; H 0.949 2.473 -2.357; H -0.810 2.296 -2.577; H 0.308 1.718 -3.832; H 2.414 0.187 -1.677; H 1.693 -2.259 -0.738; H -0.982 -2.529 -1.074"}}, {"species": "Ni(MeCp)⁺", "spin": "triplet", "⟨S²⟩_in_ωB97M-V": 2.01, "spins_relaxed": ["singlet", "triplet", "quintet"], "electronic_energies_of_other_low_spins_over_this_one_eV": {"singlet": {"ωB97M-V": 0.33, "PBE0-D3(BJ)": 0.34, "r²SCAN-D4": 0.32, "B2GP-PLYP-D3(BJ)": -0.11, "note": "This is a mixture of spins (⟨S²⟩ is 1.01 in ωB97M-V), so the pure singlet's gap may differ much. It's probably about twice as large."}}, "starts_relaxed": {"by the learned potential": 32, "by DFT": 5}, "in_ωB97X-D3(BJ)": {"parts": [{"part": "Ni", "count": 1, "Hirshfeld_charge_e": 0.57, "Hirshfeld_spin": 1.35}, {"part": "MeCp", "count": 1, "distances_Å": {"Ni–C": [2.134, 2.135, 2.136, 2.137, 2.165]}, "Hirshfeld_charge_e": 0.42, "Hirshfeld_spin": 0.65}], "zero_point_energy_eV": 3.073, "atoms_Å": "Ni 0.000 0.000 0.000; C -1.399 1.498 -0.603; C -2.122 0.428 0.030; C -3.220 -0.385 -0.578; C -1.611 0.310 1.370; C -0.616 1.313 1.567; C -0.484 2.050 0.342; H -1.545 1.839 -1.629; H -3.107 -0.471 -1.668; H -4.184 0.114 -0.382; H -3.273 -1.391 -0.137; H -1.946 -0.415 2.113; H -0.050 1.486 2.483; H 0.199 2.882 0.165"}}, {"species": "Ni(MeCp)⁻", "spin": "triplet", "⟨S²⟩_in_ωB97M-V": 2.01, "spins_relaxed": ["singlet", "triplet"], "electronic_energies_of_other_low_spins_over_this_one_eV": {"singlet": {"ωB97M-V": 0.07, "PBE0-D3(BJ)": 0.12, "r²SCAN-D4": 0.16, "B2GP-PLYP-D3(BJ)": 0.12, "note": "This is a mixture of spins (⟨S²⟩ is 1.01 in ωB97M-V), so the pure singlet's gap may differ much. It's probably about twice as large."}}, "starts_relaxed": {"by the learned potential": 28, "by DFT": 4}, "in_ωB97X-D3(BJ)": {"parts": [{"part": "Ni", "count": 1, "Hirshfeld_charge_e": -0.38, "Hirshfeld_spin": 1.81}, {"part": "MeCp", "count": 1, "distances_Å": {"Ni–C": [2.262, 2.282, 2.287, 2.287, 2.289]}, "Hirshfeld_charge_e": -0.62, "Hirshfeld_spin": 0.19}], "zero_point_energy_eV": 2.952, "atoms_Å": "Ni 0.000 0.000 0.000; C -0.875 -0.512 -2.052; C 0.227 0.380 -2.218; C 0.175 1.745 -2.852; C 1.405 -0.294 -1.774; C 1.026 -1.581 -1.297; C -0.385 -1.714 -1.465; H -1.913 -0.295 -2.311; H 0.965 2.399 -2.447; H -0.792 2.236 -2.655; H 0.309 1.697 -3.949; H 2.416 0.120 -1.786; H 1.693 -2.332 -0.871; H -0.983 -2.584 -1.190"}}], "notes_on_the_results": {"doubts": ["ωB97M-V is 0.47 eV from CCSD(T) for e⁻ + Ni(MeCp) → Ni⁺ + MeCp + 2 e⁻ (and over 0.35 eV for 3 more thresholds), so the main value is unsure.", "CCSD(T) is unsure, since its triples move it by 0.60 eV for e⁻ + Ni(MeCp) → Ni⁺ + MeCp + 2 e⁻.", "The methods disagree on the spin of Ni(MeCp)⁺: the singlet is lower in B2GP-PLYP-D3(BJ), by up to 0.11 eV. The relaxed Ni(MeCp)⁺ is taken as the triplet in every method.", "The singlet of Ni(MeCp)⁻ lies too close to its triplet to be sure of its spin.", "In r²SCAN-D4, Ni slid away from the electronic state that it started in.", "The methods disagree on the spin of MeCp⁺: the singlet is lower in ωB97M-V, by up to 0.04 eV. The relaxed MeCp⁺ is taken as the triplet in every method."]}, "run_times": ["ωB97X-D3(BJ) relaxations of a neutral species, with its vibrations, and its single points in four functionals and with spin–orbit coupling, and its ions at that structure, its Hartree–Fock orbitals and its dipole in small fields, in PySCF (14 atoms): 1,787 s on 8 vCPUs (AMD EPYC).", "CCSD(T) in a quadruple-zeta basis, in PySCF, 6 runs (14 atoms): 3,182 to 8,168 s each on 32 vCPUs (AMD EPYC, Intel Xeon).", "search over the ions' shapes, conformers and spins, with the learned potential OrbMol-v2, 2 runs (13 to 14 atoms): 54 to 146 s each on 4 vCPUs (AMD EPYC).", "ωB97X-D3(BJ) relaxations of a cation, with its vibrations, and its single points in four functionals and with spin–orbit coupling, in PySCF (14 atoms): 1,284 s on 8 vCPUs (Intel Xeon).", "ωB97X-D3(BJ) relaxations of an anion, with its vibrations, and its single points in four functionals and with spin–orbit coupling, in PySCF (14 atoms): 1,949 s on 8 vCPUs (AMD EPYC).", "ωB97X-D3(BJ) relaxations of a neutral species, with its vibrations, and its single points in four functionals and with spin–orbit coupling, and its ions at that structure, its Hartree–Fock orbitals and its dipole in small fields, in PySCF, 2 runs (1 to 13 atoms): 98 to 669 s each on 4 vCPUs (AMD EPYC).", "CCSD(T) in a quadruple-zeta basis, in PySCF, 3 runs (1 atoms): 16 to 70 s each on 4 vCPUs (AMD EPYC).", "ωB97X-D3(BJ) relaxations of a cation, with its vibrations, and its single points in four functionals and with spin–orbit coupling, in PySCF, 2 runs (1 to 13 atoms): 45 to 481 s each on 4 vCPUs (AMD EPYC).", "ωB97X-D3(BJ) relaxations of an anion, with its vibrations, and its single points in four functionals and with spin–orbit coupling, in PySCF, 2 runs (1 to 13 atoms): 99 to 534 s each on 4 vCPUs (AMD EPYC).", "CCSD(T) in a quadruple-zeta basis, in PySCF, 6 runs (13 atoms): 183 to 767 s each on 8 vCPUs (AMD EPYC)."]}